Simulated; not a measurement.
{"formula": "CaAgAuGa2", "space_group": "Imm2", "property": "relaxed structure and formation energy", "method": {"name": "r²SCAN", "program": "dft", "known_error": "On alloys and other crystals with few anions or none in our tests, it missed measured formation enthalpies by 0.05 eV per atom and volumes by 1.5% on average. Its competing phases and elements may have used any of our builds. Put on one zero, their energies agreed within 0.13 meV per atom in nine of ten, but about one magnetic run in fifty ended in another state."}, "notes": ["A learned potential took the relaxation's first steps, and DFT finished it. No distortion of lower symmetry was looked for, except any that an order of spins or orbitals brings, so the crystal may be unstable against one.", "The values with spin–orbit coupling rest on a further run, with no atom moved. All the others leave it out.", "The hull is built from a list of measured and predicted phases of these elements, in the same method. Most of those were relaxed by a learned potential and then loosely by DFT, which in a few left the potential's cell as it was.", "In our tests the cohesive energies of 22 transition metals missed by 0.4 eV per atom on average, and a compound carries its elements' errors in proportion.", "The states at the Fermi level are averaged over about 0.1 eV.", "A label such as Ga1 counts that element's sites, in the structure's order.", "The formation energy is relative to fcc Ca, fcc Ag, fcc Au and α-Ga.", "Our list of phases has no other structure of this formula, so none was compared."], "values": {"formation_energy_eV_per_atom": -0.45, "energy_above_hull_meV_per_atom": 63, "cohesive_energy_eV_per_atom": 3.26, "band_gap_eV": 0.0, "states_at_fermi_level_per_eV_per_atom": 0.47, "unenhanced_sommerfeld_coefficient_mJ_per_K2_per_mol_of_atoms": 1.11, "density_g_per_cm3": 7.84, "volume_Å3_per_atom": 20.53, "magnetic_order": "none", "formation_energy_with_spin_orbit_eV_per_atom": -0.458, "band_gap_with_spin_orbit_eV": 0.0, "states_at_fermi_level_with_spin_orbit_per_eV_per_atom": 0.47, "dimensions_of_bonding": 3, "is_polar": true, "nearest_neighbours_Å": {"Au–Ga": 2.49, "Ag–Ga": 2.54, "Ga–Ga": 2.62, "Ca–Au": 3.23}, "neighbours": {"Ca": "4 Au at 3.23 Å, 8 Ga (4 at 3.31, 2 at 3.44 and 2 at 3.62 Å) and 4 Ag (2 at 3.40 and 2 at 3.66 Å)", "Ag": "6 Ga (2 at 2.54 and 4 at 3.03 Å), 2 Au at 2.77 Å and 4 Ca (2 at 3.40 and 2 at 3.66 Å)", "Au": "3 Ga (1 at 2.49 and 2 at 2.68 Å), 2 Ag at 2.77 Å and 4 Ca at 3.23 Å", "Ga1": "1 Au at 2.49 Å, 2 Ag at 2.54 Å, 2 Ga at 2.62 Å and 4 Ca at 3.31 Å", "Ga2": "2 Ga at 2.62 Å, 2 Au at 2.68 Å, 4 Ag at 3.03 Å and 4 Ca (2 at 3.44 and 2 at 3.62 Å) [distorted cuboctahedron]"}, "lowest_mixture_of_other_formulas": [{"formula": "CaAuGa3", "space_group": "Cmcm", "share_of_atoms": 0.5, "formation_energy_eV_per_atom": -0.56, "structure_is_by_analogy": true}, {"formula": "CaAuGa", "space_group": "Imm2", "share_of_atoms": 0.3, "formation_energy_eV_per_atom": -0.776, "structure_is_by_analogy": true}, {"formula": "Ag", "share_of_atoms": 0.2}], "energy_above_that_mixture_meV_per_atom": 63}, "structure": {"cell": {"a": 4.209, "b": 4.337, "c": 11.246}, "sites": [["Ca", "2a", 0, 0, 0], ["Ag", "2b", 0, 0.5, 0.2624], ["Au", "2a", 0, 0, 0.6018], ["Ga", "2a", 0, 0, 0.3806], ["Ga", "2b", 0, 0.5, 0.7423]], "relaxed_in": "r²SCAN", "before_relaxation": {"source": "a calculated one from the Alexandria database", "space_group": "Imm2", "cell": {"a": 4.052, "b": 4.368, "c": 11.88}, "sites": [["Ca", "2a", 0, 0, 0], ["Ag", "2b", 0, 0.5, 0.2668], ["Au", "2a", 0, 0, 0.5982], ["Ga", "2a", 0, 0, 0.3849], ["Ga", "2b", 0, 0.5, 0.735]]}}, "notes_on_the_results": {"notes": ["The CaAuGa in the mixture lies 7 meV per atom below a measured form, which is in space group Pnma (COD 1510615).", "No lower state came from starting with parallel spins."]}, "run_times": {"relaxation_and_ground_state": ["The learned potential PET-MAD, first guess at the structure, which DFT may not use (5 atoms): 12 s on 4 vCPUs (AMD EPYC).", "r²SCAN single point, 5 runs (5 atoms): from 9 s (120 k-points, spin-polarised) to 25 s (864 k-points) on 4 vCPUs (AMD EPYC), summing to 76 s.", "r²SCAN relaxation (5 atoms, 392 k-points, 6 steps): 23 s on 4 vCPUs (AMD EPYC).", "r²SCAN relaxation (5 atoms, 864 k-points, 5 steps): 15 s on 16 vCPUs (AMD EPYC).", "r²SCAN single point with band energies (5 atoms, 480 k-points, bands at 327 k-points): 33 s on 4 vCPUs (AMD EPYC).", "r²SCAN single point with density of states (5 atoms, 243 k-points, 1,944-point k-mesh for the density of states): 20 s on 4 vCPUs (AMD EPYC).", "r²SCAN+SOC single point with density of states (5 atoms, 243 k-points, 1,944-point k-mesh for the density of states): 34 s on 16 vCPUs (AMD EPYC).", "Together these used 24 vCPU-minutes."]}}